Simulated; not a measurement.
{"formula": "Rh2HfGa", "space_group": "P4/mmm", "property": "orbital make-up of the electronic states", "method": {"name": "r²SCAN, with Löwdin's projections of the states", "program": "our DFT code", "known_error": "In our tests on 61 crystals, our DFT code and VASP agreed within 0.05 eV on a centre and 1 point on a share nine times in ten, but another choice of orbitals often changes a share by 10 to 60% of itself, and typically moves a centre by 0.1 eV, or by 0.3 for an early metal's d and 0.7 for a metal's p."}, "notes": ["Our DFT code projects the states on free atoms' orbitals, made orthogonal by Löwdin's method, and our own script averages over energy, so counts and shares are approximate.", "A shell's centre is the mean energy of the middle 80% of its filled states, over all its element's atoms, and its marks are the means around their 10% and 90% points. Its count includes its share of the bonds, so a formally empty shell has one too.", "Energies are from the Fermi level, and states are counted down to −12 eV, or −17 for Hf 5d, Ga 4s and Ga 4p. A shell may have gaps between its marks, so its centre is a mean and needn't be a level. Weight in a distant band can pull a mark far out, and the centre too.", "Densities of states are of both spins, and are converged to about 5%, except beside narrow peaks and in dips. Those at the Fermi level are averaged over about 0.1 eV, so beside a steep edge they take in its tail.", "The rest of the states lies in shells that aren't named, such as most elements' outer s, or in no orbital, as between the atoms. Most metals' empty p shells aren't projected on, so their neighbours' counts and shares take in part of that weight.", "These states are calculated without spin–orbit coupling, which would split Hf 5d."], "caution": "The crystal's structure or ground state is in some doubt; see the notes after the results.", "structure": {"cell": {"a": 4.189, "c": 3.494}, "sites": [["Rh", "2e", 0, 0.5, 0.5], ["Hf", "1a", 0, 0, 0], ["Ga", "1c", 0.5, 0.5, 0]], "relaxed_in": "r²SCAN", "starting_structure": "a calculated one from the Open Quantum Materials Database"}, "values": {"filled_shells": {"Rh 4d": {"electrons_per_atom": 8.3, "centre_eV": -3.52, "lower_mark_eV": -5.3, "upper_mark_eV": -1.9}, "Hf 5d": {"electrons_per_atom": 2.8, "centre_eV": -3.99, "lower_mark_eV": -6.6, "upper_mark_eV": -1.3}, "Ga 4s": {"electrons_per_atom": 1.1, "centre_eV": -7.9, "lower_mark_eV": -9.4, "upper_mark_eV": -2.6}, "Ga 4p": {"electrons_per_atom": 2.3, "centre_eV": -4.18, "lower_mark_eV": -6.6, "upper_mark_eV": -1.4}}, "states_at_the_fermi_level_per_eV_per_atom": 0.36, "mean_states_per_eV_per_atom_in_ranges_from_the_fermi_level": {"−1.5 to 0 eV": 0.24, "−0.3 to 0 eV": 0.33, "0 to 0.3 eV": 0.55, "0 to 1.5 eV": 0.77}, "shares_at_the_fermi_level_percent": {"Rh 4d": 37, "Hf 5d": 20, "Ga 4p": 11, "Ga 4s": 7, "the rest": 24}, "states_at_the_fermi_level_per_eV_per_atom_of_its_element": {"Rh 4d": 0.27, "Hf 5d": 0.29, "Ga 4s": 0.097, "Ga 4p": 0.16}}, "ground_state": {"method": "r²SCAN", "program": "our DFT code", "energy_above_hull_meV_per_atom": 84, "magnetic_order": "none"}, "notes_on_the_results": {"notes": ["Within 1.5 eV of the Fermi level the density of states, per eV and atom and averaged over about 0.1 eV, is highest (1.02) at the upper end of that range. Within 1.5 eV of the Fermi level it is lowest (0.14) at −1.05 eV.", "The remaining notes are on the crystal's structure and ground state.", "The crystal lies 84 meV per atom above another structure of this formula, one from OQMD in space group I4/mmm."]}, "run_times": {"this_property": ["Our DFT code, r²SCAN single point with density of states (4 atoms, 810 k-points, 4,864-point k-mesh for the density of states): 34 s on 4 vCPUs (Intel Xeon)."]}}